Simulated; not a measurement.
{"formula": "Sb2Se3", "space_group": "P2_1/m", "property": "quasiparticle band gap", "method": {"name": "G₀W₀ from r²SCAN, without phonons or spin–orbit coupling, but for the values that name the coupling", "program": "dft", "known_error": "In our tests on 16 semiconductors with heavy atoms, none an oxide, G₀W₀ from r²SCAN missed the measured band gap by 0.2 eV on average without spin–orbit coupling, and by 0.13 with it."}, "notes": ["For the gap with spin–orbit coupling, each band edge is moved as the coupling moves it in r²SCAN.", "The DFT code gives the quasiparticle levels, and our own scripts extrapolate them in plane waves and k-points and interpolate them onto a denser mesh of k-points.", "Coordinates of k are in the reciprocal axes of the conventional cell."], "caution": "The crystal's structure or ground state is in some doubt; see the notes after the results.", "values": {"band_gap_eV": 0.61, "gap_type": "indirect", "valence_top_at": "Γ", "conduction_bottom_at": "zone-boundary point k = (0.5, 0, −0.5)", "least_direct_gap_eV": 0.85, "least_direct_gap_at": "Γ", "numerical_error_eV": 0.07, "quasiparticle_weight_at_valence_top": 0.74, "quasiparticle_weight_at_conduction_bottom": 0.76, "gap_between_the_same_states_in_r²SCAN_eV": 0.34, "gap_between_the_same_states_with_bare_exchange_eV": 4.3, "band_gap_with_spin_orbit_eV": 0.52, "least_direct_gap_with_spin_orbit_eV": 0.74}, "measured": ["Measured on Sb2Se3 (phase not stated): band gap 1.2 eV (direct, approximate value).", "Measured on Sb2Se3 (Pnma): band gap 1.2 eV (300 K).", "Measured on Sb2Se3 (phase not stated): smallest direct gap 1.17 eV (polycrystal, stoichiometric).", "Measured on Sb2Se3 (orthorhombic, Pnma): smallest direct gap 1.17 eV (298 K).", "Measured on Sb2Se3 (Pnma): smallest direct gap 1.22 eV."], "structure": {"cell": {"a": 6.317, "b": 3.997, "c": 11.278, "beta": 97.17}, "sites": [["Sb", "2e", 0.18, 0.25, 0.1252], ["Sb", "2e", 0.2367, 0.25, 0.4706], ["Se", "2e", 0.5888, 0.25, 0.3703], ["Se", "2e", 0.7721, 0.25, 0.0504], ["Se", "2e", 0.9334, 0.25, 0.7043]], "relaxed_in": "r²SCAN+rVV10", "starting_structure": "a calculated one from the Open Quantum Materials Database"}, "ground_state": {"method": "r²SCAN+rVV10", "program": "dft", "energy_above_hull_meV_per_atom": 43, "band_gap_eV": 0.32, "band_gap_with_spin_orbit_eV": 0.23, "magnetic_order": "none"}, "notes_on_the_results": {"notes": ["G₀W₀ starts from r²SCAN without rVV10, whose gap on this structure is 0.34 eV.", "On 18 k-points, with the screening and the empty bands cut off at 100 eV, G₀W₀'s gap is an unconverged 0.43 eV. Extrapolating the mesh, from 8 and 18 points, changes that by +0.04 eV. Extrapolating the basis, by runs with harder PAW files and cutoffs of up to 260 eV on a coarser mesh, and by a remainder that is fitted to higher cutoffs in small cells, changes it by +0.14 eV. An edge lies between the mesh's points, where the correction is interpolated. The numerical error is about ±0.07 eV, mostly from the basis.", "The remaining notes are on the crystal's structure and ground state.", "The crystal's relaxation moved far from the starting structure.", "The crystal lies 43 meV per atom above another structure of this formula, a measured one (COD 1537807) in space group Pnma, whose strongest bonds, judged by their lengths, form chains."]}, "run_times": {"this_property": ["G₀W₀@r²SCAN quasiparticle energies with their ground state, 4 runs (10 atoms): from 22 s (4 k-points, 720 bands, 100 eV screening cutoff) to 89 s (4 k-points, 1,450 bands, 165 eV screening cutoff) on 4 vCPUs (Intel Xeon), summing to 3.0 min.", "G₀W₀@r²SCAN quasiparticle energies with their ground state, 2 runs (10 atoms): 29 s (18 k-points, 720 bands, 100 eV screening cutoff) and 1.8 min (4 k-points, 2,780 bands, 260 eV screening cutoff) on 16 vCPUs (Intel Xeon).", "r²SCAN+rVV10 single point with band energies, 2 runs (10 atoms, 80 k-points): 18 s (bands at 7 k-points) and 21 s (bands at 1 k-point) on 4 vCPUs (Intel Xeon).", "r²SCAN single point, 2 runs (10 atoms): 7 s (36 k-points) and 13 s (144 k-points) on 4 vCPUs (AMD EPYC).", "r²SCAN single point with band energies (10 atoms, 80 k-points, bands at 150 k-points): 14 s on 16 vCPUs (AMD EPYC).", "r²SCAN single point with band energies (10 atoms, 80 k-points, bands at 21 k-points): 13 s on 4 vCPUs (AMD EPYC).", "r²SCAN+SOC single point with band energies (10 atoms, 60 k-points, with a search for the band edges over many further k-points): 30 s on 16 vCPUs (Intel Xeon).", "r²SCAN single point with band energies (10 atoms, 80 k-points, bands at 1 k-point): 15 s on 4 vCPUs (Intel Xeon).", "Together these used 66 vCPU-minutes."]}}